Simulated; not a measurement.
{"material": "amorphous Al₀.₇Zr₀.₃O₁.₂N₀.₃ on 4H-SiC", "family": "amorphous insulators on GaN and silicon carbide", "design": {"channel": "4H-SiC", "host": "Al", "guest": "Zr", "share": 0.3, "nitrogen": 0.2}, "what": "one cell of amorphous Al₀.₇Zr₀.₃O₁.₂N₀.₃", "formula": "Al32Zr14N14O55", "method": "Quenched from the melt with the learned potential PET-MAD, which also gave the vibrations, and relaxed with its cell in r²SCAN (our DFT code). The gap with vibrations is from one snapshot, so its difference from the gap at rest is noisy. A gap is at Γ. It passes over one filled level for every 20 anions, and up to as many empty ones that are spread over fewer than ten atoms. The optical permittivity is from r²SCAN in VASP.", "check_against_measurements": {"summary": "Barriers for holes were compared with 18 photoemission values from three groups, mostly of simple oxides on GaN. A change of insulator within one group's values was 0.63 eV off, against 1.03 eV for predicting no change, but among the metal oxides alone it was hardly better than predicting no change. Barriers for electrons failed the same check (1.6 eV off, no better than no change), and oxynitrides, the interface's own dipole and the other properties are unchecked.", "properties": {"barrier for holes": {"bar": "missed, with an error in a change of 0.63 eV, where 0.5 was allowed and predicting no change gives 1.03", "least_change_taken_as_resolved": "0.65 eV"}}, "failed": {"barrier for electrons": "an error in a change of 1.63 eV, against a bar of 0.50 and 1.60 for predicting no change"}}, "known_limit": "Against 12 measured cases on GaN and SiC, ten of this method's conduction edges were within about 0.8 eV, as often high as low. MgO's was about 3 eV too low, and that of an oxide of Al and Ti 1.5 eV too high. So a change in the barrier for electrons between insulators was no better than predicting none.", "caveats": ["By our own rule, a cell is partly crystallised if its cations' strongest Bragg peak is over half a perfect crystal's. Glassy ones have 0.15 to 0.4 of it, and some lie between.", "The hybrid's gaps of these glasses can miss those of real films by about 2 eV either way. Silica's is 9.9 eV against a measured 8.9 (Afanas'ev and Stesmans, 2000), and MgO's barriers on GaN are 2.3 eV for holes and 0.1 for electrons, against a measured 1.2 and 2.8 (Supardan and colleagues, 2019)."], "quench_ps": 14.1, "partly_crystallised": false, "density_g_cm3": 3.857, "optical_permittivity_zz": 3.78, "gap_ev": {"r2scan": 3.62, "hse06": 4.504, "dielectric_dependent_pbe0": 5.384, "dielectric_dependent_pbe0_with_vibrations": 5.266}, "cations": {"Al": {"anions_around": 4.375, "median_bond_angstrom": 1.819}, "Zr": {"anions_around": 6.571, "median_bond_angstrom": 2.166}}, "largest_force_left_ev_angstrom": 0.056, "structure_from_learned_potential": {"lattice_angstrom": [[11.198, 0.0, 0.0], [0.0, 11.198, 0.0], [0.0, 0.0, 11.198]], "sites_fractional": [["Al", 0.8695, 0.1304, 0.5573], ["O", 0.2297, 0.3046, 0.2259], ["O", 0.6532, 0.4067, 0.399], ["O", 0.7935, 0.6264, 0.2782], ["O", 0.3612, 0.7642, 0.6496], ["O", 0.0238, 0.4706, 0.8858], ["Al", 0.8138, 0.0002, 0.8157], ["Al", 0.2108, 0.5229, 0.6821], ["O", 0.1486, 0.8618, 0.8654], ["Zr", 0.0955, 0.4796, 0.4247], ["N", 0.2266, 0.2064, 0.6814], ["O", 0.4311, 0.1691, 0.8892], ["Zr", 0.5249, 0.3935, 0.0589], ["Zr", 0.3179, 0.548, 0.9224], ["Zr", 0.7818, 0.8134, 0.2785], ["O", 0.8191, 0.43, 0.7526], ["O", 0.9472, 0.8667, 0.2375], ["Zr", 0.4015, 0.8389, 0.1252], ["O", 0.5407, 0.9098, 0.0265], ["O", 0.4185, 0.862, 0.4597], ["Al", 0.2174, 0.6474, 0.2025], ["Al", 0.7353, 0.6142, 0.0864], ["N", 0.7613, 0.5531, 0.5441], ["O", 0.2244, 0.7515, 0.3473], ["Al", 0.766, 0.3945, 0.6091], ["Al", 0.0175, 0.5732, 0.9946], ["O", 0.4684, 0.0757, 0.5743], ["N", 0.683, 0.8276, 0.4741], ["O", 0.3776, 0.6471, 0.1606], ["O", 0.8057, 0.8385, 0.7995], ["O", 0.3551, 0.5292, 0.5996], ["O", 0.9764, 0.7153, 0.9353], ["O", 0.3255, 0.9511, 0.7607], ["O", 0.7193, 0.9789, 0.2132], ["Al", 0.1544, 0.2095, 0.3251], ["Al", 0.9408, 0.5329, 0.2272], ["O", 0.7801, 0.2159, 0.1931], ["O", 0.7738, 0.0549, 0.6657], ["O", 0.9549, 0.7632, 0.4481], ["Al", 0.0619, 0.79, 0.3328], ["Al", 0.7692, 0.5131, 0.3902], ["O", 0.9467, 0.6494, 0.6985], ["Zr", 0.523, 0.4863, 0.543], ["O", 0.0697, 0.8399, 0.6668], ["N", 0.4244, 0.3356, 0.4582], ["N", 0.1466, 0.6105, 0.5415], ["Al", 0.5145, 0.6182, 0.2393], ["Al", 0.0295, 0.7187, 0.5751], ["O", 0.9144, 0.2056, 0.0183], ["O", 0.7393, 0.6142, 0.9187], ["Al", 0.3924, 0.9288, 0.6131], ["Al", 0.0918, 0.2685, 0.6037], ["Al", 0.9605, 0.4907, 0.7507], ["Zr", 0.6357, 0.9961, 0.5604], ["O", 0.0662, 0.4214, 0.6505], ["Al", 0.04, 0.1278, 0.9543], ["N", 0.7198, 0.0486, 0.9454], ["O", 0.8879, 0.5573, 0.0851], ["Al", 0.2788, 0.7896, 0.793], ["Al", 0.0333, 0.9982, 0.2196], ["Al", 0.6914, 0.9332, 0.0607], ["O", 0.8511, 0.2825, 0.5517], ["Al", 0.277, 0.956, 0.3819], ["O", 0.3649, 0.9401, 0.2512], ["O", 0.163, 0.546, 0.0708], ["O", 0.0592, 0.6326, 0.2649], ["O", 0.1757, 0.092, 0.8739], ["N", 0.1468, 0.3076, 0.4544], ["O", 0.2715, 0.4235, 0.796], ["N", 0.5537, 0.9043, 0.7051], ["N", 0.5975, 0.632, 0.6975], ["O", 0.3292, 0.9557, 0.9992], ["N", 0.1942, 0.645, 0.7976], ["O", 0.071, 0.0098, 0.0684], ["O", 0.9182, 0.4614, 0.3676], ["O", 0.2745, 0.1202, 0.3721], ["Al", 0.5007, 0.7506, 0.7442], ["N", 0.4868, 0.622, 0.4082], ["Zr", 0.3178, 0.6762, 0.484], ["Zr", 0.2718, 0.2512, 0.8651], ["Zr", 0.1357, 0.0188, 0.7139], ["O", 0.4083, 0.7422, 0.8761], ["O", 0.8104, 0.0579, 0.4314], ["Zr", 0.6451, 0.4916, 0.8193], ["Zr", 0.746, 0.7113, 0.622], ["O", 0.0201, 0.1535, 0.2559], ["O", 0.6024, 0.1481, 0.3756], ["O", 0.0172, 0.39, 0.1759], ["O", 0.2083, 0.7879, 0.1074], ["O", 0.3225, 0.3873, 0.0236], ["O", 0.615, 0.3816, 0.6616], ["O", 0.02, 0.1237, 0.601], ["O", 0.2568, 0.5173, 0.3282], ["Al", 0.7558, 0.1936, 0.0137], ["Al", 0.0564, 0.7431, 0.8018], ["O", 0.5672, 0.7741, 0.2478], ["N", 0.7618, 0.7837, 0.0815], ["Zr", 0.3331, 0.1883, 0.5319], ["N", 0.6093, 0.5299, 0.144], ["Al", 0.9338, 0.2562, 0.1667], ["O", 0.1336, 0.2611, 0.9934], ["Al", 0.1789, 0.9102, 0.0102], ["Al", 0.3381, 0.3778, 0.3175], ["Al", 0.8218, 0.7507, 0.9291], ["Al", 0.5523, 0.2931, 0.3598], ["N", 0.4923, 0.4983, 0.9096], ["O", 0.668, 0.3194, 0.9774], ["O", 0.9648, 0.0481, 0.831], ["O", 0.1243, 0.9439, 0.3328], ["Al", 0.5423, 0.7805, 0.405], ["Zr", 0.4669, 0.9981, 0.8821], ["O", 0.469, 0.3401, 0.231], ["Al", 0.733, 0.1081, 0.3032], ["Al", 0.1709, 0.3756, 0.0955], ["O", 0.2507, 0.9811, 0.5486]]}, "structure_after_r2scan": {"lattice_angstrom": [[11.323, -0.135, -0.133], [-0.135, 10.917, -0.037], [-0.133, -0.037, 11.206]], "sites_fractional": [["Al", 0.8683, 0.1188, 0.5437], ["O", 0.2257, 0.3072, 0.2268], ["O", 0.6475, 0.41, 0.395], ["O", 0.7952, 0.6323, 0.2836], ["O", 0.3599, 0.7638, 0.6537], ["O", 0.0155, 0.4637, 0.8932], ["Al", 0.812, 0.0002, 0.808], ["Al", 0.2094, 0.5164, 0.6798], ["O", 0.1524, 0.8579, 0.8698], ["Zr", 0.0988, 0.4761, 0.4105], ["N", 0.2249, 0.1987, 0.6835], ["O", 0.4344, 0.1793, 0.8992], ["Zr", 0.5214, 0.3891, 0.0547], ["Zr", 0.3204, 0.5515, 0.9212], ["Zr", 0.78, 0.826, 0.2915], ["O", 0.8182, 0.4141, 0.7513], ["O", 0.943, 0.8617, 0.2342], ["Zr", 0.4048, 0.8491, 0.1323], ["O", 0.5411, 0.9172, 0.0314], ["O", 0.4521, 0.869, 0.4818], ["Al", 0.2184, 0.6528, 0.1974], ["Al", 0.7309, 0.6163, 0.0815], ["N", 0.7607, 0.5457, 0.548], ["O", 0.2249, 0.7727, 0.3663], ["Al", 0.7616, 0.3826, 0.6073], ["Al", 0.0113, 0.5698, 0.0006], ["O", 0.466, 0.0857, 0.5882], ["N", 0.6929, 0.8231, 0.4829], ["O", 0.3785, 0.6551, 0.1615], ["O", 0.8065, 0.8336, 0.7937], ["O", 0.3546, 0.5245, 0.5983], ["O", 0.9767, 0.713, 0.9345], ["O", 0.3237, 0.9553, 0.7641], ["O", 0.7204, 0.9835, 0.2056], ["Al", 0.1522, 0.2064, 0.3237], ["Al", 0.9341, 0.5492, 0.2322], ["O", 0.7792, 0.2251, 0.1863], ["O", 0.7733, 0.0473, 0.6551], ["O", 0.9598, 0.7648, 0.4492], ["Al", 0.0605, 0.7969, 0.3345], ["Al", 0.7702, 0.5122, 0.3928], ["O", 0.9513, 0.6403, 0.6983], ["Zr", 0.525, 0.4854, 0.5421], ["O", 0.0739, 0.8351, 0.6688], ["N", 0.4234, 0.3337, 0.4535], ["N", 0.1472, 0.6019, 0.5376], ["Al", 0.5159, 0.62, 0.2381], ["Al", 0.0318, 0.7108, 0.5744], ["O", 0.9134, 0.2117, 0.0151], ["O", 0.7404, 0.607, 0.9131], ["Al", 0.3893, 0.932, 0.6192], ["Al", 0.0934, 0.2633, 0.6041], ["Al", 0.9589, 0.4789, 0.754], ["Zr", 0.6198, 0.9867, 0.5704], ["O", 0.0657, 0.4115, 0.661], ["Al", 0.0363, 0.1314, 0.9533], ["N", 0.7189, 0.0501, 0.9362], ["O", 0.8817, 0.5577, 0.0878], ["Al", 0.2787, 0.7905, 0.7948], ["Al", 0.0209, 0.0005, 0.2123], ["Al", 0.6939, 0.9331, 0.0545], ["O", 0.8352, 0.2711, 0.536], ["Al", 0.2666, 0.9528, 0.3785], ["O", 0.3765, 0.9388, 0.2696], ["O", 0.1633, 0.5526, 0.0683], ["O", 0.0644, 0.642, 0.2627], ["O", 0.1732, 0.0886, 0.8806], ["N", 0.1454, 0.3048, 0.4557], ["O", 0.2722, 0.4205, 0.7966], ["N", 0.5504, 0.9081, 0.72], ["N", 0.5945, 0.628, 0.6942], ["O", 0.3328, 0.9655, 0.0061], ["N", 0.1957, 0.6407, 0.7957], ["O", 0.0657, 0.0102, 0.0649], ["O", 0.9181, 0.4648, 0.3669], ["O", 0.2743, 0.1217, 0.3686], ["Al", 0.4999, 0.7456, 0.7486], ["N", 0.4834, 0.6205, 0.406], ["Zr", 0.3214, 0.6743, 0.4876], ["Zr", 0.2723, 0.2502, 0.871], ["Zr", 0.1307, 0.0176, 0.7176], ["O", 0.4075, 0.7411, 0.8788], ["O", 0.83, 0.0454, 0.4069], ["Zr", 0.6446, 0.4756, 0.8199], ["Zr", 0.7482, 0.7064, 0.6282], ["O", 0.0161, 0.1595, 0.2488], ["O", 0.611, 0.1466, 0.3756], ["O", 0.0207, 0.4018, 0.1783], ["O", 0.212, 0.7994, 0.1153], ["O", 0.322, 0.3925, 0.0286], ["O", 0.612, 0.3712, 0.6583], ["O", 0.0157, 0.1183, 0.5982], ["O", 0.2595, 0.5242, 0.3222], ["Al", 0.7565, 0.1992, 0.007], ["Al", 0.0593, 0.7355, 0.8038], ["O", 0.5779, 0.7768, 0.255], ["N", 0.7606, 0.7848, 0.073], ["Zr", 0.3294, 0.1867, 0.5321], ["N", 0.6054, 0.5316, 0.1406], ["Al", 0.9324, 0.2665, 0.1639], ["O", 0.1327, 0.2652, 0.9925], ["Al", 0.1823, 0.9208, 0.0108], ["Al", 0.3413, 0.3798, 0.313], ["Al", 0.8242, 0.7488, 0.9266], ["Al", 0.5493, 0.2886, 0.3576], ["N", 0.4918, 0.4936, 0.9049], ["O", 0.6671, 0.3249, 0.9683], ["O", 0.9628, 0.0502, 0.8274], ["O", 0.1177, 0.9555, 0.3241], ["Al", 0.5515, 0.7767, 0.4113], ["Zr", 0.4711, 0.0044, 0.8861], ["O", 0.4662, 0.3351, 0.2272], ["Al", 0.7375, 0.1137, 0.2989], ["Al", 0.1702, 0.3815, 0.0966], ["O", 0.2556, 0.9762, 0.5421]]}, "run_times": ["r²SCAN and HSE06 on the channel's crystal in our DFT code (8 atoms): 8 s on 16 vCPUs (Intel Xeon).", "melt, quench and vibrations of the glass with PET-MAD, 6 runs (115 atoms): 2,243 to 3,361 s each on 4 vCPUs (AMD EPYC).", "r²SCAN relaxation of the glass in our DFT code, 6 runs (115 atoms): 124 to 427 s each on 16 vCPUs (AMD EPYC).", "levels of the glass in our DFT code, once with HSE06 and twice with dielectric-dependent PBE0, 6 runs (115 atoms): 169 to 324 s each on 16 vCPUs (AMD EPYC, Intel Xeon).", "melt and quench of the insulator on the channel with PET-MAD, 10 runs (289 atoms): 1,290 to 4,561 s each on 16 vCPUs (AMD EPYC).", "r²SCAN relaxation of the stack in our DFT code, 10 runs (385 atoms): 181 to 527 s each on 16 vCPUs (AMD EPYC, Intel Xeon)."]}